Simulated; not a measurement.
{"formula": "Cs3Cd2InBr8", "space_group": "P-3m1", "property": "orbital make-up of the electronic states", "method": {"name": "r²SCAN+rVV10, with Löwdin's projections of the states", "program": "our DFT code", "known_error": "In our tests on 61 crystals, our DFT code and VASP agreed within 0.05 eV on a centre and 1 point on a share nine times in ten, but another choice of orbitals often changes a share by 10 to 60% of itself, and typically moves a centre by 0.1 eV, or by 0.3 for an early metal's d and 0.7 for a metal's p."}, "notes": ["Our DFT code projects the states on free atoms' orbitals, made orthogonal by Löwdin's method, and our own script averages over energy, so counts and shares are approximate.", "A shell's centre is the mean energy of the middle 80% of its filled states, over all its element's atoms, and its marks are the means around their 10% and 90% points. Its count includes its share of the bonds, so a formally empty shell has one too.", "In our tests against measurement (in arXiv:1505.05245 and arXiv:2007.11150), r²SCAN put the d states of Zn and Cd 1.6 to 3.2 eV too high.", "Energies are from the valence-band top, and states are counted down to −17 eV. A shell may have gaps between its marks, so its centre is a mean and needn't be a level. Weight in a distant band can pull a mark far out, and the centre too.", "The shares of the highest filled and the lowest empty state are means over any states that are degenerate with them. Those within 0.3 eV can differ, since a flatter band nearby can outweigh that state.", "The empty d shell of Cs isn't projected on, so the other atoms' shares take in part of that weight.", "These states are calculated without spin–orbit coupling, which would split Br 4p, Cs 5p and In 5p.", "The remaining notes are on the crystal's structure and ground state.", "The gap of a halide in r²SCAN+rVV10 is typically 25 to 35% too narrow, by our tests."], "caution": "Some of these results are doubtful; see the notes after them.", "structure": {"cell": {"a": 7.9, "c": 10.324}, "sites": [["Cs", "1a", 0, 0, 0], ["Cs", "2d", "1/3", "2/3", 0.4001], ["Cd", "2d", "1/3", "2/3", 0.8229], ["In", "1b", 0, 0, 0.5], ["Br", "2d", "1/3", "2/3", 0.0674], ["Br", "6i", 0.1655, 0.8345, 0.7007]], "relaxed_in": "r²SCAN+rVV10", "starting_structure": "a calculated one from the Alexandria database"}, "values": {"filled_shells": {"Cs 5p": {"electrons_per_atom": 6.0, "centre_eV": -8.23, "lower_mark_eV": -8.4, "upper_mark_eV": -8.1}, "Cd 4d": {"electrons_per_atom": 10.0, "centre_eV": -8.34, "lower_mark_eV": -8.5, "upper_mark_eV": -8.0}, "In 5s": {"electrons_per_atom": 1.9, "centre_eV": -2.49, "lower_mark_eV": -5.6, "upper_mark_eV": -0.1}, "In 5p": {"electrons_per_atom": 1.0, "centre_eV": null, "lower_mark_eV": null, "upper_mark_eV": -2.4}, "Br 4p": {"electrons_per_atom": 5.6, "centre_eV": -2.45, "lower_mark_eV": -4.0, "upper_mark_eV": -1.8}}, "shares_within_0.3_eV_of_the_valence_band_top_percent": {"In 5s": 47, "Br 4p": 45, "Cd 4d": 1, "the rest": 7}, "shares_within_0.3_eV_of_the_conduction_band_bottom_percent": {"In 5p": 26, "Br 4p": 13, "the rest": 61}, "shares_of_the_highest_filled_state_percent": {"In 5s": 47, "Br 4p": 46, "Cd 4d": 1, "the rest": 5}, "shares_of_the_lowest_empty_state_percent": {"In 5p": 26, "Br 4p": 11, "the rest": 63}}, "ground_state": {"method": "r²SCAN+rVV10", "program": "our DFT code", "energy_above_hull_meV_per_atom": 79, "magnetic_order": "none"}, "notes_on_the_results": {"notes": ["Part of In 5p lies far down, among the s bands, which pull its lower mark down to −14.9 eV, and can pull its centre too, which comes out at −6.14 eV, so neither is given as a value.", "The highest energy at which Cs 5p holds most of the states is −8.03 eV, and the next band begins 2.25 eV above that.", "The rest of the states lies in shells that aren't named, such as most elements' outer s, or in no orbital, as between the atoms. At the conduction-band bottom it is so large that the named shells are a poor description. Most metals' empty p shells aren't projected on, so their neighbours' counts and shares take in part of that weight."]}, "run_times": {"this_property": ["Our DFT code, r²SCAN+rVV10 single point with density of states (14 atoms, 48 k-points, 384-point k-mesh for the density of states): 38 s on 16 vCPUs (Intel Xeon)."]}}